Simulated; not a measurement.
{"compound": "Ga(C19H36N3)Cl2", "formula": "C19H36Cl2GaN3", "g_per_mol": 447.1, "ligands_with_charges_guessed_from_their_bond_lengths": {"C19H36N3": "CC(C)N(C(=NC1CCCCC1)[N-]C1CCCCC1)C(C)C, bound by 2 N in the start", "Cl": "[Cl-], bound by 1 Cl in the start"}, "crystal": "This packing is hypothetical. The start is the measured structure of Al(C19H36N3)Cl2 (at 150 K, Riddlestone et al., 2013, doi:10.1039/c2dt31974h; COD 7022186), with its Al replaced by Ga. A real crystal of the compound, if there is one, may pack or join in another way, which would probably make it less volatile. As it's used here, it's in C2/c and is made of molecules, with 2 C19H36Cl2GaN3 in a primitive cell.", "method": "Plane-wave PAW DFT in VASP 6.6.1, at 520 eV, without spin–orbit coupling. rev-vdW-DF2 relaxed the crystal, with its cell and in its starting symmetry unless a mode at Γ proved clearly unstable, and the free molecule. r²SCAN-D4, r²SCAN+rVV10 and, in all but the dearest crystals, PBE0-D4 are single points on those structures. The compound is taken to stay this crystal and to evaporate whole: melting, other crystal forms, the loss of a ligand and decomposition weren't calculated, so a value doesn't show that it can be sublimed. Each molecule is in a cube that keeps it over 9 Å from its images, with a dipole correction. The crystal's k-mesh is 2×2×2 for its energies, in a primitive cell of 10.2×10.6×11.7 Å, and repeats over at least 10.5 Å for its relaxation. PBE0's exact exchange is cut off at 7 Å in both phases. No larger or smaller molecule was tried in the vapour. Its vibrations weren't calculated, so it has no vapour pressure, and the crystal's stability is untested.", "known_errors": ["In a check against measurements, rev-vdW-DF2 met our marks for enthalpies and temperatures, but missed our mark for changes between like compounds. They're mostly halides, carbonyls, cyclopentadienyls and β-diketonates, with no amide or alkoxide. Some vibrations, single points and gases' shapes were redone after its first scores.", "On 69 measured crystals the enthalpy's mean error was 13% in rev-vdW-DF2, 13% in r²SCAN-D4, 19% in r²SCAN+rVV10 and 11% in PBE0-D4, with biases of +8%, +3%, +17% and +3%. Part of that is the measurements', as two of one compound differ by 13% on average, in the 39 that have several. In rev-vdW-DF2 the change between 92 like pairs was off by 14 kJ/mol (81% of its mean size), with the right sign in 40 of the 53 changes of 10 kJ/mol or more.", "On 29, the kelvins at which a measured pressure is reached were off by 8%, 12%, 8% and 12%, in that order of methods, and the pressures by a mean 1.0, 1.6, 1.0 and 1.7 powers of ten. For the 16 metal-organics, hypothetical packings included, log10 of the calculated pressure over the measured one averaged +1.2, +1.9, +0.1 and +2.4, and 9 M(acac)3's entropies of sublimation were 12 to 20% too high, which r²SCAN+rVV10's high enthalpies offset.", "Hypothetical packings were off by 24% in 25 enthalpies and 15% in 6 temperatures, in rev-vdW-DF2. The worst temperature, ZrBr4's, was off by -44%.", "A second DFT program, our DFT code, repeated 44 early crystals' static energies on the same structures. It differed by a mean 1.5% in r²SCAN+rVV10, but was always lower in rev-vdW-DF2: by 4 to 7% for compounds with carbon, and by up to 18% for halides.", "In small crystals, 680 eV (six tested) or finer grids (five) moved the static energies by 0.6% at most. Another 3 Å on the least vacuum and the mesh's least repeat (eleven) moved them by up to 0.3%, or 2% in SbI3. A larger cell for the vibrations moved six crystals' entropies by up to 1.6%, and their lowest optical modes by up to 7%, but in 39 whose first cell had forces of over 0.04 eV/Å it moved the entropy by up to 6%, and in 17 of those a low mode by 10 to 58%. ", "For a random 30 early molecules of over 35 atoms, a longer search of the gas's shapes, from another seed, gained at most 0.6 kJ/mol (0.3% of the static energy). "], "spin": {"net_unpaired_electrons": "0", "about": "No other spin of the crystal's own molecule was calculated."}, "sublimation": [{"change": "Ga(C19H36N3)Cl2, crystal → Ga(C19H36N3)Cl2, gas", "static_energy_kJ_per_mol": {"rev-vdW-DF2": 158.4, "r²SCAN-D4": 142.2, "r²SCAN+rVV10": 162.5, "PBE0-D4": 138.3, "range": "24.2 kJ/mol, 16% of their mean size"}, "enthalpy_at_298_K_kJ_per_mol_guessed_as_2RT_less": {"rev-vdW-DF2": 153.5, "r²SCAN-D4": 137.3, "r²SCAN+rVV10": 157.6, "PBE0-D4": 133.3, "range": "24.3 kJ/mol, 17% of their mean size"}}], "parts_of_the_first_static_energy_kJ_per_mol": {"parting_the_rigid_molecules_in_rev-vdW-DF2": 163.9, "their_relaxing_in_the_gas_in_rev-vdW-DF2": -5.5, "the_D4_term_of_r²SCAN-D4": 85.1, "the_D4_term_of_PBE0-D4": 136.5}, "in_rev-vdW-DF2": {"mean_bonds_Å": {"relaxed_crystal": {"Ga–Cl": 2.189, "Ga–N": 1.95}, "gas": {"Ga–Cl": 2.169, "Ga–N": 1.97}}, "crystal": {"density_g_per_cm3": 1.332, "short_contacts_between_molecules_Å": {"C···H": 2.74, "Cl···H": 2.84, "H···H": 2.29}, "space_group": "C2/c", "hall_symbol": "-C 2yc", "cell_Å_and_degrees": [18.609, 10.205, 11.749, 90.0, 92.315, 90.0], "fractional_sites": "Ga 0.5000 0.8582 0.7500; Cl 0.9240 0.2358 0.8398; N 0.5000 0.2249 0.7500; N 0.9603 0.5146 0.6759; C 0.9158 0.8815 0.6410; C 0.5472 0.3674 0.5952; C 0.7325 0.4697 0.6096; C 0.7835 0.4480 0.5123; C 0.7578 0.5837 0.6858; C 0.8611 0.4270 0.5571; C 0.8350 0.5607 0.7315; C 0.9827 0.7937 0.6406; C 0.8862 0.5408 0.6338; C 0.5000 0.0917 0.7500; H 0.8989 0.9031 0.5521; H 0.9269 0.9756 0.6840; H 0.8705 0.8338 0.6820; H 0.5354 0.3894 0.5045; H 0.5577 0.4606 0.6395; H 0.5961 0.3068 0.6010; H 0.7302 0.3793 0.6618; H 0.6776 0.4881 0.5750; H 0.7813 0.5349 0.4558; H 0.7656 0.3637 0.4594; H 0.7552 0.6758 0.6358; H 0.7213 0.5969 0.7567; H 0.8982 0.4178 0.4864; H 0.8645 0.3346 0.6067; H 0.8538 0.6433 0.7855; H 0.8371 0.4720 0.7856; H 0.9721 0.7139 0.5795; H 0.8843 0.6296 0.5797"}, "gas": {"Ga(C19H36N3)Cl2": {"search": "The learned potential OrbMol-v2 relaxed 32 shaken starts, with any groups turned, and no other isomer tried. DFT relaxed the shape that it has in the crystal's start, and the potential's lowest. They ended within 0.3 kJ/mol.", "ligand_atoms_at_bonding_distance": "Ga has 2 Cl and 2 N", "dipole_D": 7.68, "structure_Å": "Ga -0.586 1.260 -0.877; Cl -0.291 1.465 -3.016; Cl -1.733 2.885 -0.013; N 0.762 -1.638 1.140; N -0.937 -0.562 -0.213; N 0.925 0.589 0.195; C -0.187 -3.939 1.647; C -0.106 -2.174 3.450; C 2.921 -1.937 2.445; C 2.582 -3.148 0.254; C -2.888 -2.970 -3.205; C 2.557 3.682 2.710; C -3.717 -2.381 -2.059; C -1.510 -3.422 -2.711; C 3.289 3.300 1.419; C 1.965 2.444 3.392; C -2.972 -1.241 -1.360; C -0.769 -2.272 -2.023; C 2.376 2.521 0.469; C 1.045 1.677 2.436; C -0.203 -2.436 1.939; C 2.222 -1.904 1.083; C -1.597 -1.697 -0.862; C 1.790 1.281 1.152; C 0.271 -0.583 0.406; H -1.073 -4.404 2.106; H 0.698 -4.429 2.080; H -0.209 -4.149 0.568; H -0.991 -2.610 3.940; H 0.782 -2.629 3.906; H -0.100 -1.096 3.667; H 4.011 -1.910 2.290; H 2.642 -1.079 3.072; H 2.695 -2.862 2.996; H 3.667 -3.141 0.063; H 2.343 -4.087 0.770; H 2.071 -3.139 -0.718; H -2.756 -2.201 -3.989; H -3.424 -3.812 -3.673; H 1.739 4.386 2.467; H 3.239 4.210 3.396; H -3.938 -3.179 -1.323; H -4.690 -2.021 -2.431; H -1.637 -4.259 -1.997; H -0.908 -3.812 -3.548; H 4.170 2.679 1.671; H 3.676 4.201 0.914; H 2.789 1.782 3.722; H 1.410 2.731 4.300; H -3.555 -0.844 -0.512; H -2.827 -0.405 -2.071; H 0.212 -2.609 -1.647; H -0.573 -1.461 -2.747; H 2.917 2.216 -0.443; H 1.540 3.170 0.145; H 0.643 0.774 2.925; H 0.180 2.305 2.159; H -1.182 -2.041 1.636; H 2.620 -1.051 0.517; H -1.769 -2.512 -0.133; H 2.642 0.635 1.439"}}}, "run_times": ["r²SCAN single point on a molecule, to choose its spin, in VASP (61 atoms): 85 s on 16 vCPUs (AMD EPYC).", "rev-vdW-DF2 relaxation of a crystal and its cell in VASP (122 atoms): 948 s on 16 vCPUs (AMD EPYC).", "single points on a crystal, up to r²SCAN+rVV10, in VASP (122 atoms): 940 s on 16 vCPUs (AMD EPYC).", "single points on a crystal, up to PBE0, in VASP (122 atoms): 14,173 s on 32 vCPUs (Intel Xeon).", "rev-vdW-DF2 single point on a molecule in its crystal's shape, in VASP (61 atoms): 392 s on 16 vCPUs (AMD EPYC).", "a search of a molecule's shapes, with the learned potential OrbMol-v2 (61 atoms): 237 s on 8 vCPUs (AMD EPYC).", "rev-vdW-DF2 relaxation of a molecule in VASP, 2 runs (61 atoms): 1,146 to 1,444 s each on 16 vCPUs (AMD EPYC, Intel Xeon).", "single points on a molecule, up to r²SCAN+rVV10, in VASP (61 atoms): 820 s on 16 vCPUs (AMD EPYC).", "single points on a molecule, up to PBE0, in VASP (61 atoms): 1,271 s on 16 vCPUs (AMD EPYC)."]}